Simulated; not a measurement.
{"formula": "Cs2KCmCl6", "space_group": "Fm-3m", "property": "band gap", "method": {"name": "HSE06, without phonons or spin–orbit coupling, but for the values that name the coupling", "program": "dft", "known_error": "We have no test on such magnets, and in our tests on four magnetic dioxides of actinides HSE06 missed the measured gap by 0.3 eV on average."}, "notes": ["That is with the moments along c, and is only an estimate, since a magnet's band edges may be other states in the two methods.", "The remaining notes are on the crystal's structure and ground state.", "Nearly all the compounds of Cm from which the hull is built are copies of like elements' compounds, so a missing competing phase is likelier than usual.", "r²SCAN+rVV10 can choose the wrong magnetic order, or give one to a crystal that really has none."], "caution": "The crystal's structure or ground state is in some doubt; see the notes after the results.", "structure": {"cell": {"a": 11.2}, "sites": [["Cs", "8c", 0.25, 0.25, 0.25], ["K", "4a", 0, 0, 0], ["Cm", "4b", 0.5, 0.5, 0.5], ["Cl", "24e", 0.2609, 0, 0]], "relaxed_in": "r²SCAN+rVV10", "starting_structure": "a guess, made by putting other elements into another crystal's structure, with its cell estimated from like compounds, by learned potentials and a fit to DFT's volumes"}, "values": {"band_gap_eV": 6.11, "gap_type": "direct", "valence_top_at": "Γ", "conduction_bottom_at": "Γ", "least_direct_gap_eV": 6.11, "band_gap_with_spin_orbit_eV": 5.58}, "ground_state": {"method": "r²SCAN+rVV10", "program": "dft", "energy_above_hull_meV_per_atom": 25, "band_gap_eV": 4.17, "band_gap_with_spin_orbit_eV": 3.64, "magnetic_order": "ferromagnetic", "kind_of_order_is_decided_in_this_method": false}, "notes_on_the_results": {"notes": ["Both edges belong to the majority spin.", "The gap with spin–orbit coupling is HSE06's, less the 0.53 eV that the coupling takes from the gap in r²SCAN+rVV10 on this structure.", "The remaining notes are on the crystal's structure and ground state.", "The magnetic order is undecided, since the lowest states are too close to rank with confidence. The spins lie 7.9 Å or more apart and hardly couple, so they would be paramagnetic at all but the lowest temperatures.", "The gap depends on the order: in r²SCAN+rVV10 and on the same k-points, another state, with opposed spins and no net moment, has a gap that is 0.06 eV wider."]}, "run_times": {"this_property": ["HSE06 single point with band energies (10 atoms, 16 k-points, bands at 2 k-points, spin-polarised): 61 s on 16 vCPUs (Intel Xeon)."]}}